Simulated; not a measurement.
{"formula": "BaMn2Sb2", "space_group": "I4/mmm", "property": "sound speeds, the Debye temperature, and rough estimates of the thermal conductivity", "method": {"name": "Christoffel's equation for sound, starting from the crystal as relaxed in PBE+U (U = 3.9 eV on Mn)", "program": "dft", "run_in": "PBE+U", "by_quantity": ["Debye temperature, longitudinal speed of sound, transverse speed of sound: PBE+U, from the elastic constants"], "in_general": "The elastic constants, from strained cells in the ground state's own method, give the speeds and the Debye temperature. Cahill's model gives the conductivity of a glass, and Slack's formula a rough one for the crystal, with no scattering calculated and the anharmonicity guessed from Poisson's ratio. In our test on 51 measured crystals, with r²SCAN's elastic constants, Slack's was typically off by a factor of 2.6, either way. The ground state's own program gives the stresses. Our own scripts fit the elastic constants to them, and apply the published formulas."}, "values": {"longitudinal_sound_speed_of_a_polycrystal_in_km/s": 3.27, "shear_sound_speed_of_a_polycrystal_in_km/s": 1.75, "Debye_mean_of_the_sound_speeds_in_km/s": 1.93, "highest_sound_speed_in_any_direction_in_km/s": 3.73, "lowest_sound_speed_in_any_direction_in_km/s": 1.43, "acoustic_impedance_of_a_polycrystal_in_MRayl": 17.8, "Debye_temperature_from_the_elastic_constants_in_K": 185, "least_lattice_thermal_conductivity_at_300_K_by_Cahill's_model_in_W/(m_K)": 0.38, "lattice_thermal_conductivity_at_300_K_by_Slack's_formula_in_W/(m_K)": 2.2}, "structure": {"cell": {"a": 4.513, "c": 14.67}, "sites": [["Ba", "2a", 0, 0, 0], ["Mn", "4d", 0, 0.5, 0.25], ["Sb", "4e", 0, 0, 0.3683]], "relaxed_in": "PBE+U (U = 3.9 eV on Mn)", "starting_structure": "a calculated one from the Materials Project"}, "notes_on_the_results": {"notes": ["Sound, from the elastic constants by the DFT code's PBE+U: in a polycrystal 3.27 km/s lengthwise and 1.75 in shear, from a bulk modulus of 35.8 GPa, a shear modulus of 16.8 GPa and a density of 5.45 g/cm³. Its acoustic impedance is 17.8 MRayl.", "The three waves' speeds in km/s are 3.73, 1.81 and 1.43 along a; 3.20, 1.43 and 1.43 along c. Over all directions they range from 1.43 to 3.73.", "Debye temperature: 185 K, from a mean speed of 1.93 km/s, which is over the single crystal's directions and weights the slowest waves most.", "Cahill's model gives 0.38 W/(m K) at 300 K for the conductivity that its lattice would have as a glass, which is roughly the least that it could have.", "Slack's formula gives 2.2 W/(m K) at 300 K, for 5 atoms in the primitive cell and a Grüneisen parameter of 1.76, which is only guessed from Poisson's ratio, 0.30. No scattering of phonons was calculated."]}, "run_times": {"this_calculation": ["PBE+U relaxation in a fixed cell for the elastic constants, 5 runs (5 atoms, 15×15×15 k-mesh, spin-polarised): from 65 s (3 steps) to 8.9 min (4 steps) on 16 vCPUs, summing to 20 min."]}}